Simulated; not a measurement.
{"formula": "Eu7Cl2F12", "space_group": "P-6", "property": "electric field gradients and quadrupole couplings", "method": {"name": "r²SCAN", "program": "dft", "known_error": "In our tests on 74 crystals, none a known magnet or with a U, 83 quadrupole couplings lay typically 10% from the measured ones, but small ones can be far off, and in four salts with nearly degenerate d orbitals Fe's Mössbauer splittings were mostly 1.6 to 3 times too large."}, "notes": ["The gradients are for atoms at rest. Vzz is the tensor's principal value of largest size. A coupling is the size of eQVzz/h, for the isotope's tabulated quadrupole moment Q (Stone, IAEA, INDC(NDS)-0833, 2021). A site's number counts its element's sites in the structure's order.", "Spin–orbit coupling is left out, which can move the gradients at and beside Eu. In our tests it moved some heavy elements' by next to nothing, and Bi's in Bi₂Se₃ by over half.", "We haven't compared a gradient at Eu with measurement, so the known error doesn't cover it.", "The gradients are those of the magnetic state, whose order, uneven filling of the orbitals or slight distortion can give a site a gradient or an asymmetry that the structure's symmetry forbids. Where it makes a site's atoms differ, the largest is given. An NQR line leaves out the hyperfine field of that order, which would split it.", "The remaining notes are on the crystal's structure and ground state.", "r²SCAN can make the volume of a compound of divalent Eu 5% too small.", "r²SCAN puts europium's filled 4f states too high, so the real gap may be much wider than r²SCAN's.", "r²SCAN can choose the wrong magnetic order, or give one to a crystal that really has none."], "caution": "The crystal's structure or ground state is in some doubt; see the notes after the results.", "structure": {"cell": {"a": 9.98, "c": 3.894}, "sites": [["Eu", "1a", 0, 0, 0], ["Eu", "3j", 0.4104, 0.1119, 0], ["Eu", "3k", 0.1148, 0.7119, 0.5], ["Cl", "1c", "1/3", "2/3", 0], ["Cl", "1f", "2/3", "1/3", 0.5], ["F", "3j", 0.1192, 0.2762, 0], ["F", "3j", 0.4303, 0.3688, 0], ["F", "3k", 0.0479, 0.4353, 0.5], ["F", "3k", 0.2153, 0.1203, 0.5]], "relaxed_in": "r²SCAN", "starting_structure": "a calculated one from the Materials Project"}, "values": {"sites": {"Eu1": {"Vzz_1e21_V_per_m2": 11.0, "asymmetry": 0.0, "isotope": "151Eu", "quadrupole_coupling_size_MHz": 239, "highest_NQR_line_MHz": 71.8}, "Eu2": {"Vzz_1e21_V_per_m2": -8.86, "asymmetry": 0.18, "isotope": "151Eu", "quadrupole_coupling_size_MHz": 194, "highest_NQR_line_MHz": 57.7}, "Eu3": {"Vzz_1e21_V_per_m2": 8.53, "asymmetry": 0.28, "isotope": "151Eu", "quadrupole_coupling_size_MHz": 186, "highest_NQR_line_MHz": 55.0}, "Cl1": {"Vzz_1e21_V_per_m2": 1.35, "asymmetry": 0.0, "Vzz_axis": "along c", "isotope": "35Cl", "quadrupole_coupling_size_MHz": 2.67, "highest_NQR_line_MHz": 1.34}, "Cl2": {"Vzz_1e21_V_per_m2": 0.82, "asymmetry": 0.0, "Vzz_axis": "along c", "isotope": "35Cl", "quadrupole_coupling_size_MHz": 1.62, "highest_NQR_line_MHz": 0.808}, "F1": {"Vzz_1e21_V_per_m2": 0.99, "asymmetry": 0.07}, "F2": {"Vzz_1e21_V_per_m2": 0.52, "asymmetry": 0.21}, "F3": {"Vzz_1e21_V_per_m2": 1.02, "asymmetry": 0.01}, "F4": {"Vzz_1e21_V_per_m2": -1.89, "asymmetry": 0.16}}}, "ground_state": {"method": "r²SCAN", "program": "dft", "energy_above_hull_meV_per_atom": 0, "magnetic_order": "ferromagnetic", "kind_of_order_is_decided_in_this_method": false}, "notes_on_the_results": {"notes": ["By Löwdin's projections, Cl1's p orbital along the axis of Vzz holds 1.79 electrons, and the two across it 1.81 each on average; Cl2's p orbital along the axis of Vzz holds 1.79 electrons, and the two across it 1.80 each on average. These counts move charge from anions to cations, so they compare only between sites with like neighbours, and to about 0.03 electron. In our tests an imbalance of under 0.2 electron followed the gradient poorly.", "The remaining notes are on the crystal's structure and ground state.", "The magnetic order is undecided, since the lowest states are too close to rank with confidence.", "The gap depends on the order: in r²SCAN and on the same k-points, another state, with a net moment of 7.0 μB per formula unit, has a gap that is 0.14 eV wider."]}, "run_times": {"this_property": ["r²SCAN single point with electric field gradients (21 atoms, 160 k-points, spin-polarised): 66 s on 16 vCPUs (AMD EPYC).", "r²SCAN single point (21 atoms, 160 k-points, spin-polarised): 86 s on 16 vCPUs (AMD EPYC).", "Together these used 41 vCPU-minutes."]}}